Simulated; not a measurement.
{"formula": "Ba5SrZn4", "space_group": "P4/mmm", "property": "optical response and colour of a metal", "method": {"name": "r²SCAN", "program": "dft", "known_error": "In our tests on 21 metals, its reflectance near 633 nm missed the measured one by 4 percentage points in the median, but by 19 to 28 in copper, TiN and AuAl₂, and in an earlier test by 38 in VN."}, "notes": ["The spectrum is that of independent particles, without local fields or spin–orbit coupling. The free electrons' damping isn't calculated, but taken as 0.1 eV. The transitions between bands are smeared by 0.1 eV, and their lifetimes, which would smooth peaks and dips, are left out.", "A reflectance is a flat surface's at normal incidence, and the colour is that of its mirror reflection in daylight. They and ε are means over polarisations. The film is free-standing and has that mean ε, and the sunlight is AM1.5G. The sphere is far smaller than the wavelength, and a value for a range is a mean over photon energy. The dip is the lowest clear local minimum from 390 to 750 nm, and its place is only rough.", "The lowest plasmon is taken as the first energy at which ε₁ rises through zero with an ε₂ under 2, or under 5 if that zero is sharp. The strongest peak of energy loss can lie far higher."], "structure": {"cell": {"a": 4.107, "c": 23.107}, "sites": [["Ba", "1a", 0, 0, 0], ["Ba", "2g", 0, 0, 0.1767], ["Ba", "2g", 0, 0, 0.3487], ["Sr", "1d", 0.5, 0.5, 0.5], ["Zn", "2h", 0.5, 0.5, 0.0874], ["Zn", "2h", 0.5, 0.5, 0.2665]], "relaxed_in": "r²SCAN", "starting_structure": "a calculated one from the Alexandria database"}, "values": {"unscreened_plasma_energy_of_free_electrons_eV": 3.07, "least_unscreened_plasma_energy_over_polarisations_eV": 1.9, "polarisation_of_plasmon_and_onset": "across c", "lowest_plasmon_eV": 7.98, "interband_onset_eV": null, "reflectance_percent": {"450 nm": 63, "550 nm": 58, "633 nm": 59, "650 nm": 59}, "permittivity_at_633_nm": {"ε1": -6.4, "ε2": 11}, "dip_in_reflectance": {"wavelength_nm": 580, "reflectance_percent": 57}, "interband_ε2": {"0.5 eV": 67, "0.75 eV": 37, "1 eV": 27, "1.25 eV": 19, "1.5 eV": 13, "2 eV": 10, "3 eV": 3.0, "5 eV": 2.5}, "plasmonic_quality_−ε1/ε2_at_633_nm": 0.61, "colour_CIELAB": {"L*": 81, "a*": 0, "b*": -4, "C*": 4}, "sunlight_absorbed_by_an_opaque_piece_percent": 36, "daylight_through_a_10_nm_film_percent": 40, "width_of_hyperbolic_range_eV": 0.0, "absorption_of_a_small_sphere_in_water_um2_per_um3": {"400 to 700 nm": 44, "700 to 1350 nm": 7.7}, "mean_interband_ε2_from_800_to_2500_nm": 30}, "ground_state": {"method": "r²SCAN", "program": "dft", "energy_above_hull_meV_per_atom": 36, "magnetic_order": "none"}, "notes_on_the_results": {"notes": ["The free electrons' plasma energy is 3.07 eV (3.5 across c and 1.9 along c). The plasmon is given for light polarised across c, where the crystal conducts best. That polarisation's ε₁ first rises through zero at 3.52 eV, but with an ε₂ of 2.6 that is too damped to count as a plasmon. With such a loss a zero counts only if its width is under a fifth of its energy, and this one's width is 0.83 eV. The lowest zero that is sharp, or has little loss, is the plasmon at 7.98 eV. By axis, the lowest plasmons are: 7.98 eV (a zero at 3.52 eV is too damped) across c and 7.79 eV (a zero at 3.56 eV is too damped) along c.", "Up to 8 eV, the mean ε₂ of the transitions between bands has a local peak of 5.8 at 4.1 eV. For light polarised across c, the ε₂ of the transitions between bands is already over 1 at 0.3 eV, the lowest energy that is looked at, so no onset is given. A clear window, in which it stays under 1 just above the plasmon, is looked for only where the plasmon lies under 5 eV.", "Between 0.5 and 5 eV, a small sphere of it in water absorbs with its most prominent peak at 4.92 eV, where its cross-section for each volume is 148 μm² per μm³ and ε is −2.0 + 2.5i for the polarisation that absorbs most. The sphere's plasmon needs ε₁ near −3.5 and a small ε₂.", "From 7.79 eV to 7.92 eV, ε₁ is negative for one polarisation and positive for another, and that is the widest of several such stretches. But to count as hyperbolic it has to be larger in size than ε₂ in both, and no such range is 0.05 eV wide. Within that stretch it comes nearest at 7.84 eV, where ε is −0.05 + 0.77i across c and 0.01 + 0.85i along c."]}, "run_times": {"this_property": ["r²SCAN single point with independent-particle optics (10 atoms, 162 k-points, 189 bands, k·p interpolation between the k-points): 2.8 min on 4 vCPUs (AMD EPYC)."]}}